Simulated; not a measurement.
{"formula": "Cu4Au3Zn", "space_group": "Immm", "property": "orbital make-up of the electronic states", "method": {"name": "r²SCAN, with Löwdin's projections of the states", "program": "our DFT code", "known_error": "In our tests on 61 crystals, our DFT code and VASP agreed within 0.05 eV on a centre and 1 point on a share nine times in ten, but another choice of orbitals often changes a share by 10 to 60% of itself, and typically moves a centre by 0.1 eV, or by 0.3 for an early metal's d and 0.7 for a metal's p."}, "notes": ["Our DFT code projects the states on free atoms' orbitals, made orthogonal by Löwdin's method, and our own script averages over energy, so counts and shares are approximate.", "A shell's centre is the mean energy of the middle 80% of its filled states, over all its element's atoms, and its marks are the means around their 10% and 90% points. Its count includes its share of the bonds, so a formally empty shell has one too.", "In our tests against measurement (in arXiv:1505.05245 and arXiv:2007.11150), r²SCAN put the d states of Zn and Cd 1.6 to 3.2 eV too high.", "Energies are from the Fermi level, and states are counted down to −12 eV, or −17 for Zn 3d. A shell may have gaps between its marks, so its centre is a mean and needn't be a level. Weight in a distant band can pull a mark far out, and the centre too.", "Densities of states are of both spins, and are converged to about 5%, except beside narrow peaks and in dips. Those at the Fermi level are averaged over about 0.1 eV, so beside a steep edge they take in its tail.", "These states are calculated without spin–orbit coupling, which would split Au 5d."], "caution": "Some of these results are doubtful; see the notes after them.", "structure": {"cell": {"a": 3.63, "b": 3.928, "c": 15.777}, "sites": [["Cu", "4i", 0, 0, 0.2469], ["Cu", "4j", 0.5, 0, 0.1346], ["Au", "2a", 0, 0, 0], ["Au", "4j", 0.5, 0, 0.3681], ["Zn", "2c", 0.5, 0.5, 0]], "relaxed_in": "r²SCAN", "starting_structure": "a calculated one from the Alexandria database"}, "values": {"filled_shells": {"Cu 3d": {"electrons_per_atom": 9.8, "centre_eV": -2.67, "lower_mark_eV": -4.4, "upper_mark_eV": -1.8}, "Au 5d": {"electrons_per_atom": 9.8, "centre_eV": -5.08, "lower_mark_eV": -6.7, "upper_mark_eV": -2.7}, "Zn 3d": {"electrons_per_atom": 10.0, "centre_eV": -7.82, "lower_mark_eV": -8.1, "upper_mark_eV": -6.5}}, "states_at_the_fermi_level_per_eV_per_atom": 0.28, "mean_states_per_eV_per_atom_in_ranges_from_the_fermi_level": {"−1.5 to 0 eV": 0.33, "−0.3 to 0 eV": 0.28, "0 to 0.3 eV": 0.25, "0 to 1.5 eV": 0.25}, "shares_at_the_fermi_level_percent": {"Cu 3d": 19, "Au 5d": 10, "the rest": 71}, "states_at_the_fermi_level_per_eV_per_atom_of_its_element": {"Cu 3d": 0.11, "Au 5d": 0.071, "Zn 3d": 0.006}}, "ground_state": {"method": "r²SCAN", "program": "our DFT code", "energy_above_hull_meV_per_atom": 3, "magnetic_order": "none"}, "notes_on_the_results": {"notes": ["Within 1.5 eV of the Fermi level the density of states, per eV and atom and averaged over about 0.1 eV, is highest (0.42) at the lower end of that range. Within 1.5 eV of the Fermi level it is lowest (0.23) at +0.45 eV.", "The rest of the states lies in shells that aren't named, such as most elements' outer s, or in no orbital, as between the atoms. At the Fermi level it is so large that the named shells are a poor description. Most metals' empty p shells aren't projected on, so their neighbours' counts and shares take in part of that weight."]}, "run_times": {"this_property": ["Our DFT code, r²SCAN single point with density of states (8 atoms, 10×10×10 k-mesh, 19×19×19 k-mesh for the density of states): 57 s on 16 vCPUs (AMD EPYC)."]}}